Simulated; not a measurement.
{"material": "P6₃/mmc Hf(0001) on R-3m PtCoO₂(01-12)", "family": "joints between two conductors", "design": {"substrate": "PtCoO2", "film": "Hf", "fit": 1}, "method": "One abrupt interface between two stoichiometric slabs in vacuum, at 0 K, with the film strained to the substrate. Indices are on the axes of each space group's standard setting. Each crystal was relaxed beforehand in r²SCAN+rVV10 in VASP. The learned potential PET-MAD ranked its faces and endings, and with D3 chose the arrangement, and but for magnetic metals and some other magnets set the film's thinning and inner displacements and each slab's far face, which DFT holds as they are. r²SCAN+rVV10 in our DFT code (PAW, 480 eV, dipole correction) relaxed up to 6 Å on each side of the interface, and the same atoms of each slab alone, for up to three pairs of endings. The values are those of the pair with the highest work of separation less the cost of its two cuts, which is the potential's less what the bare slabs gain in DFT.", "check_against_measurements": {"summary": "The works were compared with published values for 30 pairs. The 6 pairs of solid elements, whose values rest on estimated surface energies, were 0.27 J/m² off (root mean square), but the 24 of a metal on a carbide, nitride or boride, mostly measured as liquid drops and then raised by 28% (the median by which the solid metals' calculated surface energies exceed their liquids' measured surface tensions), were 1.3 J/m² too high on average, and their differences hardly beat predicting none (1.15 against 1.26 J/m²). The work functions of 41 faces, nearly all of elements, were 0.31 eV off, and 0.11 eV too low on average. Works between other compounds, and the distance, are unchecked. About a fifth of the library was added after this comparison: most of its magnets, ordered alloys and semimetals, every crystal of over 24 atoms, and those with Pr, Nd or a noble gas.", "properties": {"work of separation": {"bar": "missed, with an error in a change of 1.18 J/m², against a bar of 0.45 and 1.44 for predicting no change", "least_change_taken_as_resolved": "1.45 J/m²"}, "contact potential": {"bar": "missed, with an error in a change of 0.41 eV, against a bar of 0.30 and 0.82 for predicting no change", "least_change_taken_as_resolved": "0.45 eV"}}}, "warnings": ["Nothing tests how far the two crystals would react in time, or whether this interface could be grown. Other faces, endings or oxygen contents can give very different values."], "substrate": {"formula": "PtCoO2", "space_group": "R-3m", "lattice_lengths_A": [2.815, 2.815, 17.819], "face": "(01-12)", "cells_in_the_ending": 1, "outer_planes_before_relaxing": "O, PtCo at 0.5 Å, O at 1.1 Å, O at 2.4 Å", "on_the_relaxed_bare_face": "each element's outermost atom lies at a depth of 0.0 Å for O, 0.5 Å for Co and 0.6 Å for Pt", "bare_work_function_eV": 5.07}, "film": {"formula": "Hf", "space_group": "P6_3/mmc", "lattice_lengths_A": [3.183, 3.183, 5.022], "face": "(0001)", "cells_in_the_ending": 1, "outer_planes_before_relaxing": "Hf, Hf at 2.5 Å", "note": "The lattice lengths are the unstrained crystal's, and the bare levels the strained film's.", "bare_work_function_eV": 4.63}, "fit": "4 cells of Hf(0001) on 2 of PtCoO₂(01-12), with [1-100] along [2-1-10], in 34.7 Å² and 60 atoms; the film is strained by +2.1% and −3.3% in the plane and −0.1% along its normal", "values": {"work_of_separation_J_per_m2": 4.61, "shortest_distance_across_A": 2.16, "contact_potential_eV": -0.44}, "standard_errors": {}, "definitions": {"work_of_separation_J_per_m2": "The energy to part the interface into two relaxed slabs, with the film still strained.", "shortest_distance_across_A": "The shortest distance between an atom of the substrate and one of the film.", "contact_potential_eV": "The film's work function less the substrate's, on the bare faces that join."}, "search": ["the learned potential PET-MAD, with D3's dispersion, relaxed 32 placings, and has a work of separation of 4.77 J/m² for this one", "PtCoO₂ ends, before relaxing and in one cell of its face, in O, PtCo at 0.5 Å, O at 1.1 Å, O at 2.4 Å", "Hf ends, before relaxing and in one cell of its face, in Hf, Hf at 2.5 Å"], "other_endings": [], "bonding": "shortest distance across 2.16 Å (Hf–O, the film's atom first); contacts within 1.17 times their covalent radii and 0.7 Å of both atoms' shortest: Hf–O 11.5 per nm² at 2.16–2.31 Å, Hf–Co 8.7 per nm² at 2.45–2.76 Å, Hf–Pt 11.5 per nm² at 2.72–3.14 Å", "structure": {"cell_A": [[5.631, 0.0, 0.0], [0.0, 6.158, 0.0], [0.0, 0.0, 35.84]], "symbols": "O Co Pt O O Co Pt O O Co Pt O O Co Pt O O Co Pt O O Co Pt O O Co Pt O O Co Pt O O Co Pt O O Co Pt O Hf Hf Hf Hf Hf Hf Hf Hf Hf Hf Hf Hf Hf Hf Hf Hf Hf Hf Hf Hf", "substrate_atoms": 40, "positions_from_the_learned_potential_A": [[1.41, 2.41, 6.84], [0.0, 3.49, 7.35], [1.41, 0.53, 7.4], [1.41, 4.72, 7.81], [0.0, 3.09, 9.16], [1.41, 4.24, 9.66], [5.63, 1.15, 9.7], [0.0, 5.38, 10.2], [1.41, 3.73, 11.49], [0.0, 4.87, 12.01], [1.41, 1.79, 12.01], [1.41, 6.02, 12.54], [0.0, 4.37, 13.84], [1.41, 5.53, 14.35], [5.63, 2.44, 14.35], [5.63, 0.52, 14.86], [1.42, 4.99, 16.21], [5.63, 6.04, 16.76], [1.42, 3.06, 16.77], [1.37, 1.09, 17.43], [4.23, 2.41, 6.84], [2.82, 3.49, 7.35], [4.22, 0.53, 7.4], [4.23, 4.72, 7.81], [2.82, 3.09, 9.16], [4.22, 4.24, 9.66], [2.81, 1.15, 9.7], [2.82, 5.38, 10.2], [4.22, 3.73, 11.49], [2.82, 4.87, 12.01], [4.22, 1.79, 12.01], [4.22, 6.02, 12.54], [2.82, 4.38, 13.83], [4.22, 5.53, 14.35], [2.81, 2.43, 14.32], [2.81, 0.53, 14.84], [4.2, 4.99, 16.2], [2.81, 6.11, 16.82], [4.23, 3.06, 16.76], [4.26, 1.1, 17.42], [2.86, 1.9, 29.0], [3.86, 0.37, 26.57], [2.82, 1.91, 24.02], [3.82, 0.3, 21.45], [2.84, 1.79, 18.91], [2.86, 4.98, 29.0], [3.86, 3.44, 26.57], [2.82, 4.99, 24.02], [3.86, 3.39, 21.46], [2.83, 4.78, 18.95], [0.05, 3.44, 29.0], [1.05, 1.91, 26.57], [0.0, 3.45, 24.02], [1.06, 1.97, 21.49], [0.01, 3.65, 19.04], [0.05, 0.36, 29.0], [1.05, 4.98, 26.57], [0.0, 0.37, 24.02], [1.07, 5.03, 21.51], [0.04, 0.49, 19.14]], "relaxed_positions_A": [[1.41, 2.41, 6.84], [0.0, 3.49, 7.35], [1.41, 0.53, 7.4], [1.41, 4.72, 7.81], [0.0, 3.09, 9.16], [1.41, 4.24, 9.66], [5.63, 1.15, 9.7], [0.0, 5.38, 10.2], [1.41, 3.73, 11.49], [0.0, 4.87, 12.01], [1.41, 1.79, 12.01], [1.41, 6.02, 12.53], [-0.0, 4.38, 13.84], [1.41, 5.54, 14.36], [5.63, 2.44, 14.34], [5.63, 0.53, 14.87], [1.42, 5.0, 16.2], [5.62, 6.03, 16.8], [1.41, 3.07, 16.77], [1.37, 1.1, 17.47], [4.23, 2.41, 6.84], [2.82, 3.49, 7.35], [4.22, 0.53, 7.4], [4.23, 4.72, 7.81], [2.82, 3.09, 9.16], [4.22, 4.24, 9.66], [2.81, 1.15, 9.7], [2.82, 5.38, 10.2], [4.22, 3.73, 11.49], [2.82, 4.87, 12.01], [4.22, 1.79, 12.01], [4.22, 6.02, 12.53], [2.81, 4.38, 13.83], [4.22, 5.54, 14.36], [2.82, 2.43, 14.3], [2.82, 0.53, 14.84], [4.19, 5.01, 16.2], [2.8, 6.11, 16.88], [4.24, 3.07, 16.75], [4.27, 1.12, 17.47], [2.87, 1.88, 29.02], [3.87, 0.34, 26.6], [2.83, 1.89, 24.04], [3.79, 0.3, 21.49], [2.84, 1.76, 18.96], [2.87, 4.96, 29.02], [3.87, 3.42, 26.6], [2.83, 4.97, 24.04], [3.86, 3.37, 21.46], [2.85, 4.77, 18.98], [0.06, 3.42, 29.02], [1.06, 1.88, 26.6], [0.01, 3.43, 24.04], [1.06, 1.96, 21.5], [0.02, 3.61, 19.04], [0.06, 0.34, 29.02], [1.06, 4.96, 26.6], [0.01, 0.35, 24.04], [1.07, 4.99, 21.53], [0.04, 0.44, 19.18]], "largest_force_eV_per_A": 0.023}, "run_times": ["structure search with the learned potential PET-MAD and D3 (60 atoms): 111 s on 16 vCPUs (AMD EPYC).", "r²SCAN+rVV10 relaxation of a slab in our DFT code, 3 runs (20 to 60 atoms): 53 to 179 s each on 16 vCPUs (AMD EPYC).", "r²SCAN+rVV10 single point of a slab in our DFT code, 3 runs (20 to 60 atoms): 24 to 149 s each on 16 vCPUs (AMD EPYC)."]}